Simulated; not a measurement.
{"formula": "Zr2Ir2Ga", "space_group": "Immm", "property": "electric field gradients and quadrupole couplings", "method": {"name": "r²SCAN", "program": "dft", "known_error": "These runs use's own PAW data, which differ from the ground state's."}, "notes": ["The gradients are for atoms at rest. Vzz is the tensor's principal value of largest size. A coupling is the size of eQVzz/h, for the isotope's tabulated quadrupole moment Q (Stone, IAEA, INDC(NDS)-0833, 2021).", "Spin–orbit coupling is left out, which can move the gradients at and beside Ir. In our tests it moved some heavy elements' by next to nothing, and Bi's in Bi₂Se₃ by over half."], "caution": "Some of these results are doubtful; see the notes after them.", "structure": {"cell": {"a": 4.153, "b": 5.578, "c": 7.785}, "sites": [["Zr", "4i", 0, 0, 0.3012], ["Ir", "4g", 0, 0.2622, 0], ["Ga", "2b", 0, 0.5, 0.5]], "relaxed_in": "r²SCAN", "starting_structure": "a calculated one from the Alexandria database"}, "values": {"sites": {"Zr": {"Vzz_1e21_V_per_m2": -3.66, "asymmetry": 0.15, "isotope": "91Zr", "quadrupole_coupling_size_MHz": 15.6, "highest_NQR_line_MHz": 4.65}, "Ir": {"Vzz_1e21_V_per_m2": 25.0, "asymmetry": 0.76, "Vzz_axis": "along c", "isotope": "191Ir", "quadrupole_coupling_size_MHz": 494, "highest_NQR_line_MHz": 270}, "Ga": {"Vzz_1e21_V_per_m2": 13.7, "asymmetry": 0.7, "isotope": "69Ga", "quadrupole_coupling_size_MHz": 56.8, "highest_NQR_line_MHz": 30.6}}}, "ground_state": {"method": "r²SCAN", "program": "dft", "energy_above_hull_meV_per_atom": 72, "magnetic_order": "none"}, "notes_on_the_results": {"notes": ["By Löwdin's projections in the DFT code, Ir's d orbitals hold 8.03 electrons, and dxy + dx²−y² − (dxz + dyz)/2 − dz² is −0.04, with z along the axis of Vzz. These counts move charge from anions to cations, so they compare only between sites with like neighbours, and to about 0.03 electron. A positive imbalance makes Vzz more positive, but uneven p orbitals, which aren't counted, often outweigh it.", "The gradient at Ir is less sure than the known error says.", "At Zr and Ga, a coarser mesh of k-points may change the gradient by up to a quarter, or by 0.04 × 10²¹ V/m² where it is small."]}, "run_times": {"this_property": ["r²SCAN single point with electric field gradients (5 atoms, 4,800 k-points): 1.8 min on 4 vCPUs (Intel Xeon).", "r²SCAN single point with electric field gradients on a coarser k-mesh as a check (5 atoms, 2,025 k-points): 25 s on 4 vCPUs (Intel Xeon).", "r²SCAN single point (5 atoms, 1,152 k-points): 31 s on 4 vCPUs (Intel Xeon).", "Together these used 11 vCPU-minutes."]}}